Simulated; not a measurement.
{"formula": "SnP2S6", "space_group": "R3", "property": "an insulator's optical gap, which is its quasiparticle gap less the exciton's binding", "method": {"name": "G₀W₀ with the Bethe–Salpeter equation, starting from the crystal as relaxed in r²SCAN+rVV10", "program": "dft", "as_run": ["Optical gap by G₀W₀ and the Bethe–Salpeter equation, in the DFT code, from r²SCAN's states on its structure from r²SCAN+rVV10. Spin–orbit coupling, phonons and the ions' screening are left out."], "by_quantity": ["optical gap: G₀W₀ and the Bethe–Salpeter equation, for the lowest exciton, which may be dark or indirect; estimated for the indirect exciton, with the direct one at 2.38 eV"], "in_general": "The lowest singlet exciton's binding energy is taken off G₀W₀'s gap from r²SCAN, which copper can make 1 eV too low. Spin–orbit coupling, phonons and the ions' screening are left out. The result missed 45 measured optical gaps above 3 eV by 0.4 eV on average, against HSE06's 0.8. It was 0.3 eV too high in d⁰ and f⁰ oxides under 5 eV, probably partly because our basis is incomplete, and averaged 0.3 too low above 5 eV. The DFT code calculates the quasiparticle levels and solves the equation. Our own scripts extrapolate both in k-points and basis, subtract the binding from the gap, and use the Wannier–Mott formula for an exciton that is too wide.", "caveats": ["No parameter was fitted to measurement, but r²SCAN is G₀W₀'s usual start here because it came nearest to measured gaps in tests, which may have included this crystal."]}, "notes": ["Optical gap by G₀W₀ and the Bethe–Salpeter equation, in the DFT code, from r²SCAN's states on its structure from r²SCAN+rVV10. Spin–orbit coupling, phonons and the ions' screening are left out."], "values": {"optical_gap_by_G₀W₀_and_the_Bethe–Salpeter_equation_in_eV": "2.15 (estimated for the indirect exciton, with the direct one at 2.38 eV)", "energy_of_the_lowest_direct_exciton_by_G₀W₀_and_the_Bethe–Salpeter_equation_in_eV": 2.38, "excess_of_the_least_direct_gap_over_the_band_gap_by_G₀W₀_before_the_exciton_in_eV": 0.24, "binding_energy_of_the_exciton_that_the_optical_gap_counts_in_eV": 0.29, "band_gap_by_G₀W₀_before_the_exciton_in_eV": 2.44, "is_found_to_have_a_dark_or_weak_lowest_exciton_with_no_bright_line_within_0.4_eV_(counted_as_no_if_its_brightness_isn't_calculated)": false}, "structure": {"cell": {"a": 6.017, "c": 19.484}, "sites": [["Sn", "3a", 0, 0, 0], ["P", "3a", 0, 0, 0.2757], ["P", "3a", 0, 0, 0.3896], ["S", "9b", 0.0122, 0.3393, 0.0845], ["S", "9b", 0.0132, 0.676, 0.9148]], "relaxed_in": "r²SCAN+rVV10", "starting_structure": "a calculated one from the Materials Project"}, "notes_on_the_results": {"notes": ["Band gap by G₀W₀: 2.44 eV, indirect, from a point near k = (0.68, −0.34, 0.05) to Γ. The least direct gap is 2.67 eV, at a point near k = (0.66, −0.35, 0.01). Here k is in the reciprocal axes of the conventional cell.", "On r²SCAN's bands, all moved by one shift, the equation binds the lowest singlet exciton by 0.39 eV below the least direct gap, with an electronic permittivity of 5.70 in the random-phase approximation, after numerical corrections to the 0.30 and 0.37 eV that meshes of 64 and 108 k-points give. On G₀W₀'s own levels, by a run on a coarse mesh, that becomes 0.29 eV.", "The lowest singlet (2 states alike) is weak, with an oscillator strength of about 0.02 per nm³, under the 0.1 that counts as bright. It sets the optical gap all the same, since it can still absorb a little, by itself or with a phonon. No bright line lies below the direct gap.", "Optical gap: 2.15 eV, with a numerical error of about 0.09 eV. That is an estimate of the indirect exciton's energy. Only the direct exciton is calculated, which lies at 2.38 eV, and the indirect one is taken to be bound as strongly. Light makes an indirect exciton only with a phonon, so absorption begins weakly.", "Spin–orbit coupling changes r²SCAN's gap by under 0.02 eV, which isn't included."], "on_the_method": {"caveats": ["Optical gap: 2.15 eV, with a numerical error of about 0.09 eV. That is an estimate of the indirect exciton's energy."], "uncertainty_of_the_calculation": {"optical gap": "0.09 eV"}}}, "run_times": {"this_calculation": ["G₀W₀@r²SCAN quasiparticle energies with their ground state, 5 runs (9 atoms): from 14 s (4 k-points, 492 bands, 100 eV screening cutoff) to 65 s (32 k-points, 492 bands, 100 eV screening cutoff) on 4 vCPUs (Intel Xeon), summing to 2.8 min.", "G₀W₀@r²SCAN quasiparticle energies with their ground state (9 atoms, 4 k-points, 1,972 bands, 260 eV screening cutoff): 14 s on 16 vCPUs (Intel Xeon).", "r²SCAN+rVV10 single point with band energies (9 atoms, 4×4×4 k-mesh, bands at 4 k-points): 4 s on 4 vCPUs (Intel Xeon 6975P-C).", "r²SCAN single point, 2 runs (9 atoms): 7 s (4×4×4 k-mesh) and 12 s (200 k-points) on 4 vCPUs (AMD EPYC).", "r²SCAN single point with band energies, 7 runs (9 atoms): from 6 s (200 k-points, bands at 1 k-point) to 16 s (4×4×4 k-mesh, bands at 64 k-points) on 4 vCPUs, summing to 73 s.", "r²SCAN DFPT permittivity and Born charges with their ground state (9 atoms, 100 k-points, 144-point k-mesh for the field's response in a reduced basis, 1,008-point k-mesh for the sum of the electric susceptibility): 62 s on 16 vCPUs (AMD EPYC).", "BSE@r²SCAN singlet and triplet excitons with their ground state and RPA screening, 5 runs (9 atoms): from 7 s (3×3×3 k-mesh, 8 valence and 3 conduction bands, 164 empty bands in the screening, 50 eV screening cutoff) to 2.0 min (108 k-points, 8 valence and 3 conduction bands, 164 empty bands in the screening, 50 eV screening cutoff) on 16 vCPUs, summing to 4.0 min.", "BSE@G₀W₀@r²SCAN singlet exciton with its quasiparticle energies and ground state (9 atoms, 4×4×4 k-mesh, 8 valence and 3 conduction bands, 462 empty bands in the screening, 100 eV screening cutoff): 13 min on 16 vCPUs (Intel Xeon).", "r²SCAN+SOC single point with band energies (9 atoms, 4×4×4 k-mesh, with a search for the band edges over many further k-points): 12 s on 16 vCPUs (AMD EPYC).", "Together these used 5.2 vCPU-hours."]}}